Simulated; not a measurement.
{"subject": "Diffusion of Zr in place of Al, with one Al vacancy, along the Σ5 (310)[001] symmetric tilt boundary of Al3Sc (L12)", "series": ["Vacancies, alone or with a guest, diffusing along the Σ5 (310)[001] symmetric tilt boundary of Al3Sc (L12), in which the moving element changes", "Diffusion of Zr in place of Al, with one Al vacancy, along grain boundaries of Al3Sc (L12), in which the boundary changes"], "method": "Plane-wave PAW r²SCAN, at a cutoff of 330 eV, with no spin–orbit coupling, zero-point energy, tunnelling or entropy. The periodic cell has 176 sites and one defect, 8.2 Å from its images. Its size is fixed, as are the atoms at its second boundary, 14.6 Å away. The perfect crystal's cell has 108 sites, and meshes that are about as dense. A learned potential proposed the defect's forms and the hops between them, some of several atoms at once, within about 4.5 Å of the boundary. An optimiser of ours then relaxed on r²SCAN's forces the forms that might be lowest, and the forms and saddles of the lowest routes, aiming at 0.03 eV/Å, on 4 k-points and with a Gaussian smearing of 0.25 eV. Those runs had no spin. It passed by those of the host's hops that the potential, corrected by the case's DFT results, put about 0.3 eV or more under their route's top. Hops in which atoms pass from site to site in a ring round the cell, or that take an antisite about half its width from the rest of the defect, were left out. Each relaxed hop was traced from end to end, in steps that move no atom by more than about 1 Å, so a short one may have no points but its ends and its top. No frequencies were calculated. Each energy is a single point on 19 k-points, with a search for lower electronic states, extrapolated from a smearing of 0.15 eV. There the program solves a few k-points and interpolates to the rest, and the search's trials take a coarser mesh. The other methods are such single points on r²SCAN's deciding structures, on 19 k-points, scaled to their own volume of Al3Sc: PBEsol (300 eV, lengths × 0.9961) and RPBE (300 eV, lengths × 1.0128). Lengths, charges and moments are r²SCAN's. A route is a chain of hops that carries Zr on without end, at least partly along the named direction, and its migration barrier is its highest point over that defect's lowest form. A guest and its vacancy or extra atom travel together, within about half the cell's width, so routes on which they part are left out. Of the host's atoms only Al was sent from site to site, so forms and routes with antisites weren't sought, though any that turned up count. They could raise or lower the barrier. Each migration barrier counts from the lowest state in its own cell, so where the boundary binds the mover it can have a higher one than the crystal and still carry more.", "known_errors": "In random cases without a gap, a second search, twice as hard and on another potential, changed the easiest direction's value by 0.03 eV on average (2% of the mean value), and by over 0.1 eV in 4 of 32, and the other direction's by 0.02 eV on average (1% of the mean value), and by over 0.1 eV in 3 of 32. In tests, mostly of metals' grain boundaries, a new search in a cell of about twice the area changed the easiest direction's value by 0.15 eV on average (8% of the mean value), and by over 0.1 eV in 7 of 12, and the other direction's by 0.13 eV on average (6% of the mean value), and by over 0.1 eV in 3 of 11. One ordered boundary or interface at 0 K isn't a real one, which is more disordered and has many routes. ", "lab_check": "Too few measurements could be compared to pass or fail our migration barriers in conducting compounds. The mean error of r²SCAN was 1.56 eV for 3 loosely measured activation energies of guests in films of TiN (205% of their size, with all of ours too high). Such measurements disagree widely, and a film may have open gaps between its grains.", "clean_boundary": {"method": "r²SCAN", "crystal": "L12", "sigma": 5, "disorientation_deg": 36.87, "energy_J_m2": 0.948, "excess_volume_A": 0.36, "work_of_separation_J_m2": 2.34, "roomiest_hole_radius_A": 2.33, "roomiest_hole_radius_in_the_bulk_A": 2.04, "repeat_in_coincidence_cells": 1, "found_by": "A search of 14,203 trials on interatomic potentials, ranked by the learned PET-MAD, varied the grains' slide, the boundary's number of atoms and its repeat, at the crystal's composition. r²SCAN relaxed the lowest candidates, and this is the lowest of those that ended soundly, or the simplest that ties with it."}, "structures": {"of": "Zr in place of Al, with one Al vacancy, at the boundary, relaxed in r²SCAN", "cell_A": [[8.1732, 0.0, 0.0], [4.0866, 12.923, 0.0], [0.0, 0.0, 29.1493]], "boundary_at_z_A": 14.57, "symbols": "Sc Sc Sc Sc Sc Sc Al Al Al Al Al Al Al Al Al Al Al Al Al Al Al Al Al Al Sc Sc Sc Sc Sc Sc Sc Sc Sc Sc Sc Sc Sc Sc Sc Sc Sc Sc Sc Sc Sc Sc Sc Sc Sc Sc Sc Sc Sc Sc Sc Sc Sc Sc Sc Sc Sc Sc Al Al Al Al Al Al Al Al Al Al Al Al Al Al Al Al Al Al Al Al Al Al Al Al Al Al Al Al Al Al Al Al Al Al Al Al Al Al Al Al Al Al Al Al Al Al Al Al Al Al Al Al Al Al Al Al Al Al Al Al Al Al Al Al Al Al Al Al Al Al Al Al Al Al Al Al Al Al Al Al Al Al Al Al Al Al Al Al Al Al Al Al Al Al Al Al Al Al Al Al Al Al Al Al Al Al Al Al Al Al Al Al Zr", "lowest_form_A": [[3.06, 11.27, 1.95], [10.69, 28.38], [3.98, 28.72], [7.15, 11.27, 1.95], [5.11, 10.69, 28.38], [5.11, 3.98, 28.72], [3.06, 8.68, 0.65], [3.06, 2.18], [6.67, 1.2], [0.28, 1.24], [3.06, 4.71, 1.86], [3.06, 8.88, 27.26], [3.06, 2.26, 27.37], [3.06, 12.73, 28.6], [3.06, 6.12, 28.77], [7.15, 8.68, 0.65], [7.15, 2.18], [5.11, 6.67, 1.2], [5.11, 0.28, 1.24], [7.15, 4.71, 1.86], [7.15, 8.88, 27.26], [7.15, 2.26, 27.37], [7.15, 12.73, 28.6], [7.15, 6.12, 28.77], [3.06, 7.35, 3.21], [3.06, 3.51, 4.54], [3.06, 12.53, 5.79], [3.07, 8.64, 7.1], [3.06, 4.76, 8.42], [3.07, 0.88, 9.68], [3.06, 9.93, 10.88], [3.06, 6.02, 12.38], [3.05, 2.23, 13.8], [3.1, 8.92, 14.1], [1.66, 16.52], [5.59, 17.78], [9.44, 19.08], [0.42, 20.4], [4.29, 21.68], [8.15, 23.0], [12.04, 24.25], [2.98, 25.49], [6.9, 26.94], [7.15, 7.35, 3.21], [7.15, 3.51, 4.54], [7.15, 12.53, 5.79], [7.15, 8.64, 7.1], [7.15, 4.76, 8.42], [7.14, 0.88, 9.68], [7.15, 9.93, 10.88], [7.16, 6.02, 12.38], [7.17, 2.23, 13.8], [7.11, 8.92, 14.11], [5.11, 1.66, 16.53], [5.11, 5.56, 17.79], [5.11, 9.43, 19.11], [5.11, 20.39], [5.11, 4.29, 21.68], [5.11, 8.15, 22.99], [5.11, 12.04, 24.25], [5.11, 2.98, 25.49], [5.11, 6.9, 26.94], [9.31], [2.92, 2.5], [3.07, 0.92, 3.26], [11.9, 3.85], [5.42, 3.85], [3.06, 9.94, 4.49], [8.0, 5.14], [1.56, 5.16], [3.06, 6.07, 5.81], [10.58, 6.43], [4.14, 6.47], [3.06, 7.11], [0.26, 7.74], [6.7, 7.74], [3.06, 11.23, 8.37], [9.27, 9.02], [2.82, 9.08], [3.06, 7.33, 9.73], [11.87, 10.32], [5.45, 10.36], [3.06, 3.42, 11.02], [1.48, 11.68], [8.03, 11.71], [3.07, 12.42, 12.37], [4.02, 12.68], [10.59, 12.76], [0.12, 14.1], [6.83, 14.22], [4.24, 15.22], [3.07, 6.23, 15.78], [3.11, 12.63, 15.87], [8.2, 16.49], [3.06, 3.62, 17.0], [3.17, 10.06, 17.08], [12.05, 17.9], [3.05, 1.04, 18.45], [3.08, 7.52, 18.4], [3.0, 19.06], [3.06, 4.94, 19.72], [3.08, 11.38, 19.74], [6.87, 20.38], [3.06, 2.35, 21.02], [3.06, 8.79, 21.04], [10.73, 21.68], [3.06, 12.67, 22.32], [3.06, 6.22, 22.32], [1.7, 22.95], [3.06, 3.65, 23.62], [3.06, 10.09, 23.64], [5.58, 24.32], [3.07, 1.03, 24.88], [3.07, 7.47, 24.94], [9.49, 25.59], [3.06, 11.4, 26.23], [3.06, 4.87, 26.34], [0.45, 26.9], [5.11, 9.31], [5.11, 2.92, 2.5], [7.15, 0.92, 3.26], [5.11, 11.9, 3.85], [5.11, 5.42, 3.85], [7.15, 9.94, 4.49], [5.11, 8.0, 5.14], [5.11, 1.56, 5.16], [7.15, 6.07, 5.81], [5.11, 10.59, 6.43], [5.11, 4.13, 6.47], [7.15, 7.11], [5.11, 0.26, 7.74], [5.11, 6.7, 7.74], [7.15, 11.23, 8.37], [5.11, 9.27, 9.03], [5.11, 2.82, 9.07], [7.15, 7.33, 9.73], [5.11, 11.88, 10.32], [5.11, 5.45, 10.36], [7.15, 3.42, 11.02], [5.11, 1.48, 11.68], [5.11, 8.05, 11.77], [7.14, 12.42, 12.37], [5.11, 4.03, 12.69], [5.11, 10.65, 12.82], [5.11, 0.21, 14.06], [5.11, 6.8, 14.2], [5.11, 4.23, 15.23], [7.14, 6.24, 15.78], [7.11, 12.63, 15.87], [5.11, 8.25, 16.42], [7.15, 3.62, 17.0], [7.04, 10.06, 17.08], [5.11, 12.01, 17.79], [7.17, 1.04, 18.45], [7.14, 7.52, 18.4], [5.11, 2.99, 19.07], [7.15, 4.94, 19.72], [7.13, 11.38, 19.74], [5.11, 6.86, 20.38], [7.15, 2.35, 21.02], [7.15, 8.79, 21.04], [5.11, 10.74, 21.68], [7.15, 12.67, 22.32], [7.15, 6.22, 22.32], [5.11, 1.7, 22.95], [7.15, 3.65, 23.62], [7.15, 10.09, 23.64], [5.11, 5.58, 24.32], [7.15, 1.03, 24.88], [7.15, 7.47, 24.94], [5.11, 9.49, 25.59], [7.15, 11.4, 26.23], [7.15, 4.87, 26.34], [5.11, 0.45, 26.9], [10.78, 15.51]], "top_of_the_easiest_route_A": [[3.06, 11.27, 1.95], [10.69, 28.38], [3.98, 28.72], [7.15, 11.27, 1.95], [5.11, 10.69, 28.38], [5.11, 3.98, 28.72], [3.06, 8.68, 0.65], [3.06, 2.18], [6.67, 1.2], [0.28, 1.24], [3.06, 4.71, 1.86], [3.06, 8.88, 27.26], [3.06, 2.26, 27.37], [3.06, 12.73, 28.6], [3.06, 6.12, 28.77], [7.15, 8.68, 0.65], [7.15, 2.18], [5.11, 6.67, 1.2], [5.11, 0.28, 1.24], [7.15, 4.71, 1.86], [7.15, 8.88, 27.26], [7.15, 2.26, 27.37], [7.15, 12.73, 28.6], [7.15, 6.12, 28.77], [3.06, 7.36, 3.21], [3.07, 3.52, 4.53], [3.06, 12.54, 5.78], [3.07, 8.65, 7.1], [3.07, 4.78, 8.42], [3.07, 0.9, 9.66], [3.07, 9.96, 10.87], [2.98, 6.02, 12.45], [3.08, 2.26, 13.79], [3.24, 8.88, 13.96], [1.04, 1.71, 16.49], [1.04, 5.61, 17.77], [1.04, 9.42, 19.07], [0.4, 20.4], [4.27, 21.69], [8.14, 23.0], [12.03, 24.25], [2.97, 25.49], [6.9, 26.95], [7.15, 7.36, 3.21], [7.15, 3.52, 4.53], [7.15, 12.54, 5.78], [7.15, 8.65, 7.1], [7.15, 4.78, 8.42], [7.14, 0.9, 9.66], [7.14, 9.96, 10.88], [7.26, 6.03, 12.43], [7.15, 2.26, 13.8], [6.97, 9.05, 14.08], [5.1, 1.66, 16.52], [5.13, 5.54, 17.82], [5.08, 9.41, 19.08], [5.11, 0.39, 20.38], [5.11, 4.27, 21.69], [5.11, 8.14, 23.01], [5.11, 12.03, 24.25], [5.11, 2.97, 25.49], [5.11, 6.9, 26.94], [9.31], [2.92, 2.5], [3.07, 0.92, 3.25], [11.91, 3.85], [5.43, 3.85], [3.06, 9.95, 4.49], [8.01, 5.14], [1.57, 5.15], [3.07, 6.08, 5.81], [10.59, 6.43], [4.15, 6.47], [3.06, 2.2, 7.1], [0.27, 7.72], [6.72, 7.74], [3.06, 11.25, 8.35], [9.29, 9.03], [2.85, 9.07], [3.06, 7.35, 9.75], [1.01, 11.9, 10.32], [5.47, 10.36], [3.09, 3.44, 11.02], [1.49, 11.64], [8.07, 11.77], [3.06, 12.48, 12.33], [1.03, 3.98, 12.65], [1.01, 10.6, 12.76], [0.22, 14.05], [7.31, 14.59], [4.41, 15.14], [3.14, 6.32, 15.8], [3.07, 12.77, 15.84], [3.07, 3.65, 17.0], [2.87, 9.16, 16.9], [1.01, 12.03, 17.88], [3.05, 1.03, 18.43], [3.08, 7.37, 18.68], [3.0, 19.05], [3.06, 4.87, 19.73], [3.07, 11.37, 19.73], [6.85, 20.39], [3.07, 2.32, 21.02], [3.07, 8.8, 21.06], [10.72, 21.68], [3.06, 12.65, 22.31], [3.07, 6.21, 22.31], [1.68, 22.95], [3.07, 3.64, 23.63], [3.06, 10.08, 23.65], [5.57, 24.32], [3.07, 1.03, 24.88], [3.06, 7.46, 24.94], [9.49, 25.59], [3.06, 11.4, 26.23], [3.06, 4.86, 26.34], [0.45, 26.9], [5.11, 9.31], [5.11, 2.92, 2.5], [7.15, 0.92, 3.25], [5.11, 11.91, 3.85], [5.11, 5.43, 3.85], [7.15, 9.95, 4.48], [5.11, 8.01, 5.14], [5.11, 1.57, 5.15], [7.15, 6.08, 5.81], [5.11, 10.6, 6.43], [5.11, 4.15, 6.47], [7.16, 2.21, 7.1], [5.11, 0.27, 7.72], [5.11, 6.72, 7.75], [7.16, 11.25, 8.36], [5.11, 9.28, 9.03], [5.11, 2.85, 9.06], [7.16, 7.35, 9.75], [5.1, 11.91, 10.26], [5.11, 5.48, 10.39], [7.14, 3.44, 11.02], [5.11, 1.52, 11.67], [5.12, 8.03, 11.72], [7.14, 12.48, 12.33], [5.12, 4.08, 12.7], [5.08, 10.74, 12.76], [5.1, 0.18, 14.05], [5.14, 6.73, 14.13], [5.12, 4.24, 15.24], [4.78, 10.72, 15.55], [7.13, 6.23, 15.77], [7.14, 12.59, 15.81], [5.25, 8.15, 16.4], [7.18, 3.64, 17.0], [7.1, 10.05, 17.08], [5.13, 12.05, 17.84], [7.17, 18.44], [7.15, 7.51, 18.4], [5.12, 2.98, 19.07], [7.16, 4.92, 19.72], [7.14, 11.36, 19.74], [5.15, 6.85, 20.4], [7.15, 2.34, 21.02], [7.14, 8.79, 21.03], [5.11, 10.72, 21.68], [7.15, 12.66, 22.31], [7.15, 6.2, 22.34], [5.11, 1.68, 22.95], [7.15, 3.63, 23.63], [7.15, 10.08, 23.64], [5.11, 5.57, 24.32], [7.15, 24.88], [7.15, 7.46, 24.94], [5.11, 9.49, 25.59], [7.15, 11.4, 26.23], [7.15, 4.86, 26.34], [5.11, 0.45, 26.9], [1.14, 10.69, 15.51]]}, "run_times": ["search for forms and paths on the learned potential PET-MAD (175 atoms): 3,563 s on 16 vCPUs (AMD EPYC).", "r²SCAN relaxations of forms, paths and saddles in the DFT code, 13 runs (175 atoms): 20 to 121 s each on one H100.", "force constants on the learned potential PET-MAD, from which DFT's optimiser starts, 10 runs (175 atoms): 51 to 338 s each on 8 vCPUs (AMD EPYC, Intel Xeon).", "search for forms and paths on the learned potential PET-MAD, 12 runs (107 to 175 atoms): 2 to 647 s each on 8 vCPUs (AMD EPYC, Intel Xeon).", "r²SCAN single point, with a search for lower electronic states, in the DFT code, 12 runs (175 atoms): 40 to 72 s each on one H100.", "PBEsol stresses of the perfect crystal, for its lattice, in the DFT code (4 atoms): 5 s on 16 vCPUs (AMD EPYC).", "PBEsol single point, with a search for lower electronic states, in the DFT code, 4 runs (175 atoms): 21 to 25 s each on one H100.", "RPBE stresses of the perfect crystal, for its lattice, in the DFT code (4 atoms): 5 s on 16 vCPUs (AMD EPYC).", "RPBE single point, with a search for lower electronic states, in the DFT code, 4 runs (175 atoms): 22 to 25 s each on one H100.", "r²SCAN single point, with a search for lower electronic states, in the DFT code (176 atoms): 34 s on one H200.", "PBEsol single point, with a search for lower electronic states, in the DFT code (176 atoms): 22 s on one H200.", "RPBE single point, with a search for lower electronic states, in the DFT code (176 atoms): 19 s on one H200.", "r²SCAN relaxations of forms, paths and saddles in the DFT code, 9 runs (107 atoms): 98 to 464 s each on 8 vCPUs (AMD EPYC 9755).", "r²SCAN single point, with a search for lower electronic states, in the DFT code, 7 runs (107 to 108 atoms): 149 to 698 s each on 8 vCPUs (AMD EPYC, AMD EPYC 9755).", "PBEsol single point, with a search for lower electronic states, in the DFT code, 3 runs (107 to 108 atoms): 85 to 133 s each on 8 vCPUs (AMD EPYC, AMD EPYC 9755).", "RPBE single point, with a search for lower electronic states, in the DFT code, 3 runs (107 to 108 atoms): 95 to 136 s each on 8 vCPUs (AMD EPYC, AMD EPYC 9755)."]}